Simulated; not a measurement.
{"formula": "Ho2MgSe4", "space_group": "Fd-3m", "property": "infrared spectrum", "method": {"name": "r²SCAN+rVV10, from the harmonic vibrations at Γ and the Born charges, with the response to a field in r²SCAN", "program": "our DFT code", "known_error": "In our tests of r²SCAN on 200 measured infrared and Raman lines of 41 crystals, half of the frequencies were within 1.6% and nine in ten within 7%, soft ones worst, but no intensity was compared with a measurement; none of those tests used our PAW files with 4f in the core."}, "notes": ["By symmetry, the optical modes are A1g + Eg + 3T2g, seen in Raman spectra alone; 4T1u, seen in infrared spectra alone; and 2A2u + 2Eu + T1g + 2T2u, seen in neither.", "Only a few kinds of bond are examined in naming a mode's motion, so it may also stretch others.", "The lines are at their harmonic, transverse frequencies. Stability away from Γ wasn't calculated. Intensities are areas, averaged over directions and for a mole of the formula as it's written. A relative one has the largest as 100, and is null where symmetry forbids the line. Only the main shares of the kinetic energy are given.", "The remaining notes are on the crystal's structure and ground state.", "Ho is calculated as trivalent, with its 4f electrons held in the core, so their moment and levels are left out. Its PAW file is pslibrary's, regenerated with an added f projector that was set by agreement with VASP.", "The gap in r²SCAN+rVV10 is typically 20 to 30% too narrow, by our tests."], "caution": "Some of these results are doubtful; see the notes after them.", "structure": {"origin_choice": 2, "cell": {"a": 11.526}, "sites": [["Ho", "16c", 0, 0, 0], ["Mg", "8b", 0.375, 0.375, 0.375], ["Se", "32e", 0.2455, 0.2455, 0.2455]], "relaxed_in": "r²SCAN+rVV10", "starting_structure": "a calculated one from the Materials Project"}, "values": {"infrared_active_lines": 4, "strongest_line_cm-1": 130, "its_intensity_km_per_mol": 1007, "total_intensity_km_per_mol": 2061, "highest_polar_longitudinal_frequency_cm-1": 288, "lines": [{"frequency_cm-1": 42, "symmetry": "T2u", "relative_intensity": null, "raman_active": false, "kinetic_energy": "Ho 67%, Se 33%"}, {"frequency_cm-1": 73, "symmetry": "Eu", "relative_intensity": null, "raman_active": false, "kinetic_energy": "Ho 78%, Se 22%"}, {"frequency_cm-1": 76, "symmetry": "T1u", "relative_intensity": 0, "raman_active": false, "kinetic_energy": "Ho 49%, Se 42%"}, {"frequency_cm-1": 124, "symmetry": "T1g", "relative_intensity": null, "raman_active": false, "kinetic_energy": "Se 100%"}, {"frequency_cm-1": 126, "symmetry": "Eg", "relative_intensity": null, "raman_active": true, "kinetic_energy": "Se 100%"}, {"frequency_cm-1": 130, "symmetry": "T1u", "relative_intensity": 100, "raman_active": false, "kinetic_energy": "Se 54%, Ho 46%"}, {"frequency_cm-1": 131, "symmetry": "T2g", "relative_intensity": null, "raman_active": true, "kinetic_energy": "Se 82%, Mg 18%"}, {"frequency_cm-1": 139, "symmetry": "T2u", "relative_intensity": null, "raman_active": false, "kinetic_energy": "Se 67%, Ho 33%"}, {"frequency_cm-1": 147, "symmetry": "A2u", "relative_intensity": null, "raman_active": false, "kinetic_energy": "Ho 74%, Se 26%"}, {"frequency_cm-1": 155, "symmetry": "Eu", "relative_intensity": null, "raman_active": false, "kinetic_energy": "Se 78%, Ho 22%"}, {"frequency_cm-1": 161, "symmetry": "T2g", "relative_intensity": null, "raman_active": true, "kinetic_energy": "Se 96%"}, {"frequency_cm-1": 183, "symmetry": "T1u", "relative_intensity": 10, "raman_active": false, "kinetic_energy": "Ho 55%, Se 40%"}, {"frequency_cm-1": 205, "symmetry": "A2u", "relative_intensity": null, "raman_active": false, "kinetic_energy": "Se 74%, Ho 26%"}, {"frequency_cm-1": 206, "symmetry": "A1g", "relative_intensity": null, "raman_active": true, "kinetic_energy": "Se 100%"}, {"frequency_cm-1": 251, "symmetry": "T1u", "relative_intensity": 94, "raman_active": false, "kinetic_energy": "Mg 82%, Se 17%", "motion": "stretches Mg–Se"}, {"frequency_cm-1": 261, "symmetry": "T2g", "relative_intensity": null, "raman_active": true, "kinetic_energy": "Mg 78%, Se 22%", "motion": "stretches Mg–Se"}]}, "ground_state": {"method": "r²SCAN+rVV10", "program": "our DFT code", "energy_above_hull_meV_per_atom": 6, "magnetic_order_without_4f_moments": "none"}, "notes_on_the_results": {"notes": ["The second strongest line, at 251 cm⁻¹, is 94% as strong as the strongest, so a small error could make them change places.", "The Born charges, as means over directions and each element's atoms, are 3.58 for Ho, 2.45 for Mg and −2.40 for Se. A line's dipole needn't follow from the mean Born charges, since their principal values run from 2.94 to 4.87 for Ho. A flat surface's strongest phonon polariton, at which the permittivity is −1, lies at 282 cm⁻¹, and most of its motion is that of lines of higher frequency than the one at 130 cm⁻¹.", "The remaining notes are on the crystal's structure and ground state.", "Learned potentials relaxed some other structures of this formula and put them higher, and DFT didn't calculate them, so one may still be lower."]}, "run_times": {"this_property": ["Our DFT code, r²SCAN+rVV10 finite-difference Γ-point phonons with their ground state (14 atoms, 4×4×4 k-mesh): 2.1 min on 16 vCPUs (AMD EPYC).", "Our DFT code, r²SCAN DFPT permittivity and Born charges with their ground state (14 atoms, 4×4×4 k-mesh, 6×6×6 k-mesh for the field's response in a reduced basis): 3.5 min on 16 vCPUs (AMD EPYC).", "Together these used 90 vCPU-minutes."]}}